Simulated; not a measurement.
{"material": "amorphous Si₅₄Al₃₁P₁₅ oxide", "nominal_atomic_percent": {"Al": 10.62, "O": 65.75, "P": 5.14, "Si": 18.49}, "how_its_cells_were_made": "The learned potential PET-MAD-S 1.6 cooled 6 melts of about 102 atoms (starting temperature 3900 to 4400 K) at 86 to 97 K/ps, with its pressure corrected to DFT's, to 45% of their starting temperature, and then to 300 K in a few ps. VASP, in r²SCAN+rVV10 without spin, then relaxed each glass's atoms and volume at 0 K. Springs kept the hot anions from pairing. So fast a quench leaves more disorder than a real glass has, and the composition may really crystallise or unmix.", "cell": "Number 1 of 5. One cell's values scatter about the glass's.", "atoms_in_the_cell": {"Al": 11, "O": 67, "P": 5, "Si": 19}, "structure": {"method": "A learned potential's quench, last relaxed in r²SCAN+rVV10 by our DFT code.", "cubic_cell_side_angstrom": 11.194, "positions_angstrom": {"Al": [[8.21, 2.1, 1.38], [0.94, 7.82, 4.65], [7.43, 8.86, 10.12], [5.93, 3.6, 10.67], [0.21, 7.37, 9.08], [1.46, 1.02, 2.58], [9.94, 10.13, 5.24], [9.65, 7.28, 3.86], [0.99, 5.4, 3.12], [0.11, 3.07, 6.29], [3.08, 10.01, 1.06]], "O": [[2.45, 5.47, 4.04], [3.21, 5.85, 6.63], [6.31, 7.8, 6.49], [0.29, 10.89, 5.11], [8.19, 5.93, 7.02], [8.8, 0.91, 0.29], [6.28, 7.3, 1.94], [4.1, 3.89, 5.22], [6.83, 0.24, 4.77], [7.81, 1.34, 9.1], [6.82, 9.73, 2.96], [10.27, 2.89, 4.83], [5.0, 5.03, 10.8], [8.94, 10.67, 3.87], [2.8, 3.96, 0.49], [3.19, 1.88, 10.08], [2.14, 8.71, 0.44], [2.5, 10.88, 6.21], [2.33, 10.79, 2.33], [6.54, 9.47, 0.34], [9.44, 5.54, 0.64], [7.98, 5.46, 9.63], [8.47, 8.01, 8.46], [1.59, 1.79, 1.03], [9.2, 10.08, 6.81], [1.44, 4.09, 6.0], [2.54, 6.34, 10.72], [4.21, 9.77, 4.55], [6.56, 1.66, 6.93], [6.22, 5.35, 5.59], [1.88, 7.91, 6.14], [3.91, 6.14, 1.64], [8.62, 7.89, 10.97], [7.53, 3.6, 0.37], [9.69, 3.46, 10.27], [9.74, 7.64, 2.16], [0.3, 3.83, 2.84], [10.93, 1.39, 2.89], [4.99, 10.09, 6.98], [3.9, 7.92, 7.7], [1.14, 6.37, 1.73], [1.0, 3.07, 9.88], [4.42, 9.13, 2.05], [5.23, 0.79, 9.15], [7.35, 0.95, 2.46], [10.3, 6.14, 8.64], [10.4, 1.14, 9.37], [11.16, 6.35, 4.19], [6.08, 3.27, 8.99], [6.33, 2.84, 4.58], [9.13, 3.03, 2.55], [10.48, 3.3, 7.78], [2.15, 8.35, 3.53], [5.63, 4.91, 3.14], [10.94, 8.94, 8.51], [1.96, 1.36, 4.32], [0.93, 1.54, 6.62], [6.07, 8.75, 9.0], [8.74, 10.2, 9.5], [10.51, 8.57, 4.75], [1.75, 6.94, 8.39], [4.53, 1.03, 5.47], [8.11, 7.01, 4.62], [4.59, 7.3, 3.87], [4.06, 10.99, 11.14], [5.33, 2.02, 0.15], [0.02, 7.37, 10.92]], "P": [[2.66, 7.16, 7.21], [1.42, 0.61, 5.54], [7.53, 11.02, 3.46], [4.46, 1.09, 10.47], [10.46, 2.78, 3.3]], "Si": [[8.74, 6.34, 8.45], [6.09, 8.9, 1.73], [2.06, 2.69, 11.03], [9.43, 9.34, 8.2], [6.42, 1.81, 8.51], [7.22, 6.58, 5.89], [6.05, 1.52, 5.44], [5.56, 4.27, 4.64], [1.56, 7.24, 0.49], [5.13, 6.36, 2.65], [9.71, 7.16, 0.65], [4.07, 10.72, 5.82], [3.71, 8.63, 3.56], [2.74, 4.77, 5.44], [8.98, 0.63, 9.93], [5.41, 8.62, 7.57], [8.69, 4.57, 10.8], [3.59, 5.35, 0.26], [10.73, 2.75, 9.25]]}}, "density": {"method": "The volume that VASP's r²SCAN+rVV10 gave after the learned potential's quench.", "known_error": "It was 4% from the measured density (root mean square) in 45 oxide glasses and dense films.", "g_per_cm3": 2.44}, "thermal_conductivity": {"method": "Calculated by the harmonic theory of Allen and Feldman, in r²SCAN+rVV10 without spin, by our plane-wave PAW DFT code. That relaxed the cell's atoms again at its volume, to 0.003 eV/Å, and found its force constants by perturbation theory, at 500 eV and Γ. They were interpolated to 4×4×4 wavevectors, with the long-ranged forces of the Born charges. A mode's diffusivity sums its couplings to the others by the heat flux, and we gave that sum's delta function a Gaussian's standard deviation of 1.5 meV, which is four spacings of the lower half of the modes. The modes have Bose–Einstein statistics, and the structure is frozen at every temperature. Anharmonicity, the long free paths of sound waves, any electrons' heat and a film's interfaces are left out.", "known_error": "It usually reads low, and it failed its check on films. For about 55 bulk oxide glasses at room temperature, it gave a median 0.8 of the measured value, and 0.65 to 1.1 for eight in ten. About a quarter of those were measured as diffusivities, which we multiplied by our own heat capacities. For 19 oxide and nitride films the median was 0.8 too, but that range was 0.5 to 1.6, and it predicted the changes between one laboratory's films no better than assuming none. In–Zn and In–Ga–Zn oxides read 0.45 to 0.75, and no oxide of Hf or Zr could be checked. Other temperatures are nearly unchecked, and the cold values can be much lower still, as Si₃N₄'s was at 100 K.", "at_300_k_w_per_m_k": 0.966, "along_x_y_and_z_at_300_k_w_per_m_k": [1.01, 0.918, 0.968], "by_temperature_w_per_m_k": {"100 K": 0.48, "150 K": 0.667, "200 K": 0.798, "250 K": 0.894, "300 K": 0.966, "400 K": 1.07, "500 K": 1.13, "600 K": 1.17}}, "dielectric_response": {"method": "Perturbation theory in r²SCAN+rVV10 by our DFT code, on a shifted 2×2×2 mesh, with the ions' part from the harmonic modes at Γ. One soft mode can dominate that part in a cell.", "known_error": "These weren't themselves checked against measurements. In 356 oxide cells both constants were a median 2% above those of a method in VASP, whose static constant erred by about 25% against measured oxides. That one was 1.6 to 1.8 times too high for five of nine films with much La or Zr, and only 0.4 to 0.6 of the four highest measured constants, those of Nb₂O₅, SrTa₂O₆, LaLuO₃ and a bismuth borate.", "electronic_dielectric_constant": 2.28, "static_dielectric_constant": 4.66, "mean_born_charges_e": {"Al": 2.75, "O": -1.63, "P": 3.54, "Si": 3.22}}, "notes_on_the_results": {"remarks": ["One melt gave no relaxation. The relaxation stalled."]}, "run_times": ["r²SCAN+rVV10 relaxation, perturbation theory with a field and Allen–Feldman sums in our DFT code (102 atoms): 585 s on 16 vCPUs (Intel Xeon)."]}